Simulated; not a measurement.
{"formula": "Rb3Nd2HoTe6", "space_group": "C2/m", "property": "relaxed structure and formation energy", "method": {"name": "r²SCAN+rVV10", "program": "our DFT code"}, "notes": ["A learned potential took the relaxation's first steps, and DFT finished it. No distortion of lower symmetry was looked for, except any that an order of spins or orbitals brings, so the crystal may be unstable against one.", "The hull is built from a list of measured and predicted phases of these elements, in the same method. Most of those were relaxed by a learned potential and then loosely by DFT, which in a few left the potential's cell as it was.", "A label such as Rb1 counts that element's sites, in the structure's order.", "The formation energy is relative to bcc Rb, double hcp Nd, hcp Ho (taken without spin, though weak 5d moments would lower that metal by about 20 meV per atom in r²SCAN with 4f frozen) and trigonal Te.", "Our list of phases has no other structure of this formula, so none was compared.", "Nd and Ho are calculated as trivalent, with their 4f electrons held in the core, so those moments and levels are left out. Their PAW files are pslibrary's, regenerated with an added f projector that was set by agreement with VASP.", "Holding 4f in the core leaves false steps in formation energy from one lanthanide to the next. The energy above the hull mostly cancels these steps. A frozen 4f shell overstates the lanthanides' contraction. In our r²SCAN tests against measured cells, insulators' volumes were typically 2% too large with Pr or Nd and 1 to 2% too small with Dy to Tm, against 0.5% too large with Y, La or Lu.", "The gap in r²SCAN+rVV10 is typically 20 to 30% too narrow, by our tests."], "values": {"formation_energy_eV_per_atom": -1.659, "energy_above_hull_meV_per_atom": 3, "band_gap_eV": 1.55, "gap_is_direct": false, "least_direct_gap_eV": 2.1, "density_g_per_cm3": 5.37, "volume_Å3_per_atom": 38.01, "magnetic_order_without_4f_moments": "none", "dimensions_of_bonding": 3, "is_polar": false, "nearest_neighbours_Å": {"Ho–Te": 3.09, "Nd–Te": 3.18, "Rb–Te": 3.6}, "neighbours": {"Rb1": "6 Te (4 at 3.60 and 2 at 3.67 Å) [RbTe₆ octahedron, angles 76 to 104°]", "Rb2": "6 Te (2 at 3.60, 2 at 3.62 and 2 at 3.65 Å) [RbTe₆ octahedron, angles 76 to 103°]", "Nd": "6 Te at 3.18 Å [NdTe₆ octahedron, angles 85 to 93°]", "Ho": "6 Te (4 at 3.09 and 2 at 3.10 Å) [HoTe₆ octahedron]", "Te1": "1 Ho at 3.10 Å, 2 Nd at 3.18 Å and 3 Rb (2 at 3.62 and 1 at 3.67 Å)", "Te2": "1 Ho at 3.09 Å, 2 Nd at 3.18 Å and 3 Rb (2 at 3.60 and 1 at 3.65 Å)"}, "lowest_mixture_of_other_formulas": [{"formula": "RbNdTe2", "space_group": "R-3m", "share_of_atoms": 0.667, "formation_energy_eV_per_atom": -1.672, "structure_is_from": "the Materials Project"}, {"formula": "RbHoTe2", "space_group": "R-3m", "share_of_atoms": 0.333, "formation_energy_eV_per_atom": -1.641, "structure_is_by_analogy": true}], "energy_above_that_mixture_meV_per_atom": 3}, "structure": {"cell": {"a": 7.898, "b": 13.68, "c": 8.845, "beta": 107.33}, "sites": [["Rb", "2a", 0, 0, 0], ["Rb", "4g", 0, 0.3304, 0], ["Nd", "4h", 0, 0.1663, 0.5], ["Ho", "2d", 0, 0.5, 0.5], ["Te", "4i", 0.2444, 0, 0.7064], ["Te", "8j", 0.2306, 0.3376, 0.7051]], "relaxed_in": "r²SCAN+rVV10", "before_relaxation": {"source": "a calculated one from the Alexandria database", "space_group": "C2/m", "cell": {"a": 7.976, "b": 13.816, "c": 8.97, "beta": 107.26}, "sites": [["Rb", "2a", 0, 0, 0], ["Rb", "4g", 0, 0.3309, 0], ["Nd", "4h", 0, 0.1664, 0.5], ["Ho", "2d", 0, 0.5, 0.5], ["Te", "4i", 0.2429, 0, 0.7034], ["Te", "8j", 0.23, 0.3374, 0.7026]]}}, "notes_on_the_results": {"notes": ["Through its 6 Te, Nd shares edges with 3 Nd and 3 Ho. Through its 6 Te, Ho shares edges with 6 Nd. That count leaves out Rb.", "No moments survive from a start with parallel spins.", "The band gap is indirect, from Γ to the zone-boundary point k = (0, 1, 0). The least direct gap lies at a point near k = (0.03, 0.89, −0.04). The calculation leaves out spin–orbit coupling, which may narrow its gap. In our tests on 257 tellurides, it took 0.2 eV off the gap in the median, and up to 0.6. Here k is in the reciprocal axes of the conventional cell.", "A further run with spin–orbit coupling gave no result, since in it the electrons did not reach self-consistency."], "on_the_method": {"known_error": "On compounds with a large volume per atom in our tests, it missed measured formation enthalpies by 0.06 eV per atom and volumes by 1.7% on average. Its competing phases and elements may have used any of our builds. Put on one zero, their energies agreed within 0.13 meV per atom in nine of ten, but about one magnetic run in fifty ended in another state."}}, "run_times": {"relaxation_and_ground_state": ["The learned potential PET-OMat, first guess at the structure, which DFT may not use (12 atoms): 8 s on 4 vCPUs (AMD EPYC).", "Our DFT code, r²SCAN+rVV10 single point (12 atoms, 3×3×3 k-mesh, spin-polarised): 34 s on 4 vCPUs (Intel Xeon).", "Our DFT code, r²SCAN+rVV10 relaxation, 2 runs (12 atoms): 10 s (100 k-points, 2 steps) and 17 s (3×3×3 k-mesh, 5 steps) on 16 vCPUs (Intel Xeon).", "Our DFT code, r²SCAN+rVV10 single point with band energies, 3 runs (12 atoms, 3×3×3 k-mesh): from 13 s (bands at 34 k-points) to 21 s (bands at 65 k-points) on 16 vCPUs (Intel Xeon), summing to 50 s."]}}